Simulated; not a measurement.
{"formula": "BaMgIrAl2", "space_group": "P4/mmm", "property": "Mössbauer parameters", "of": {"nucleus": "193Ir"}, "method": {"name": "r²SCAN", "program": "dft", "known_error": "These runs use the DFT code's usual PAW data, as the ground state did."}, "notes": ["The hyperfine field rests on the calculated magnetic order, leaves out its orbital and dipolar parts, which can be as large, and isn't given as a value. It has hardly been tested at this nucleus, and may be several times off.", "Spin–orbit coupling is left out, which can move the gradients at and beside Ir. In our tests it moved some heavy elements' by next to nothing, and Bi's in Bi₂Se₃ by over half.", "The gradients are those of the magnetic state, whose order, uneven filling of the orbitals or slight distortion can give a site a gradient or an asymmetry that the structure's symmetry forbids."], "caution": "The crystal's structure or ground state is in some doubt; see the notes after the results.", "structure": {"cell": {"a": 4.826, "c": 5.095}, "sites": [["Ba", "1a", 0, 0, 0], ["Mg", "1c", 0.5, 0.5, 0], ["Ir", "1d", 0.5, 0.5, 0.5], ["Al", "2e", 0, 0.5, 0.5]], "relaxed_in": "r²SCAN", "starting_structure": "a calculated one from the Alexandria database"}, "values": {"sites": {"Ir": {"isomer_shift_mm_per_s": 0.72, "quadrupole_splitting_mm_per_s": 0.68, "Vzz_1e21_V_per_m2": 4.42, "asymmetry": 0, "Vzz_axis": "along c (towards a neighbouring Mg)", "contact_hyperfine_field_T": null}}}, "ground_state": {"method": "r²SCAN", "program": "dft", "energy_above_hull_meV_per_atom": 23, "magnetic_order": "ferromagnetic"}, "notes_on_the_results": {"notes": ["The parameters are for atoms at rest. Velocities are for the γ ray of 73 keV. The splitting has the sign of eQVzz, for the ground level's tabulated quadrupole moment Q of +751 mb (Stone, IAEA, INDC(NDS)-0833, 2021).", "At Ir, a coarser mesh of k-points changes the quadrupole splitting by 0.05 mm/s.", "At Ir the calculation gives a contact hyperfine field of −0.7 T, counted as positive along the crystal's net spin moment.", "By Löwdin's projections in the DFT code, Ir's d orbitals hold 8.34 electrons, and dxy + dx²−y² − (dxz + dyz)/2 − dz² is −0.24, with z along the axis of Vzz. These counts move charge from anions to cations, so they compare only between sites with like neighbours, and to about 0.03 electron. A positive imbalance makes Vzz more positive, but uneven p orbitals, which aren't counted, often outweigh it.", "The isomer shift is against Ir metal, from the density at the nucleus by a straight line that is fitted to the measured shifts of 7 sites. So few sites make the known error itself unsure, and five of them are complex ions, which we calculated in salts of our own choice.", "The remaining notes are on the crystal's structure and ground state.", "DFT often gives a metal weak moments that the real one lacks, so this one's may not be real."]}, "run_times": {"this_property": ["r²SCAN single point with electric field gradients (5 atoms, 3,168 k-points, spin-polarised): 1.9 min on 4 vCPUs (Intel Xeon).", "r²SCAN single point with electric field gradients on a coarser k-mesh as a check (5 atoms, 1,568 k-points, spin-polarised): 2.2 min on 4 vCPUs (Intel Xeon).", "r²SCAN single point (5 atoms, 700 k-points, spin-polarised): 27 s on 4 vCPUs (AMD EPYC).", "Together these used 18 vCPU-minutes."]}}